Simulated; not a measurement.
{"formula": "CeSCl", "space_group": "Pbca", "property": "magnetic ground state among collinear orders", "method": {"name": "r²SCAN+rVV10", "program": "dft", "known_error": "On compounds of Ce, Yb and the actinides in our tests, it told rightly whether a magnet has a net moment or is an antiferromagnet in 29 of 41, and gave moments to 30 of 43 that have no magnetic order. Its competing phases and elements may have used any of our builds. Put on one zero, their energies agreed within 0.13 meV per atom in nine of ten, but about one magnetic run in fifty ended in another state."}, "notes": ["The moments are spins alone, and a site's is that within a sphere whose radius is about 0.4 of its atom's shortest bond.", "r²SCAN leaves the 4f electron of trivalent Ce at the Fermi level, which can make an insulator a metal. A partly filled 4f shell has several states in r²SCAN, and a calculation can end in one that is up to 0.1 eV per atom above the lowest.", "Beside the open 4f shell of trivalent Ce, Eu or Yb, the gap in r²SCAN+rVV10 usually opens at the 4f levels, and was 4 to 8 times too narrow in our tests on five oxides.", "The moment on Ce is the spin alone, without the orbital moment, which opposes the spin and is usually larger."], "caution": "Some of these results are doubtful; see the notes after them.", "values": {"magnetic_order": "ferromagnetic", "kind_of_order_is_decided_in_this_method": false, "net_moment_μB_per_formula_unit": 1.0, "magnetisation_T": 0.15, "site_moments_μB": {"Ce": 0.99}, "list_of_orders": [{"order": "parallel spins", "energy_meV_per_magnetic_atom": 0}, {"order": "spins opposed in none of the Ce–Ce pairs at 4.28 Å, none at 5.25 Å and all at 5.34 Å", "energy_meV_per_magnetic_atom": 0.2}, {"order": "spins opposed in half of the Ce–Ce pairs at 4.28 Å, half at 5.25 Å and half at 5.34 Å", "energy_meV_per_magnetic_atom": 0.7}, {"order": "spins opposed in half of the Ce–Ce pairs at 4.28 Å, none at 5.25 Å and half at 5.34 Å", "energy_meV_per_magnetic_atom": 0.8}, {"order": "spins opposed in all of the Ce–Ce pairs at 4.28 Å, half at 5.25 Å and 3/4 at 5.34 Å", "energy_meV_per_magnetic_atom": 1.2}]}, "structure": {"cell": {"a": 6.849, "b": 13.474, "c": 6.967}, "sites": [["Ce", "8c", 0.2412, 0.0994, 0.0359], ["S", "8c", 0.0008, 0.0253, 0.7426], ["Cl", "8c", 0.1312, 0.7125, 0.3767]], "relaxed_in": "r²SCAN+rVV10", "starting_structure": "a calculated one from the Materials Project"}, "ground_state": {"method": "r²SCAN+rVV10", "program": "dft", "energy_above_hull_meV_per_atom": 16}, "notes_on_the_results": {"notes": ["By their coarse meshes of k-points, the list's energies can be several meV off.", "Another structure of this formula, one built by analogy with a form of DySCl, in space group P2_1/c, lies 6 meV per atom below the crystal.", "The magnetic order is undecided, since the lowest states are too close to rank with confidence. One of them has opposed spins and no net moment, and the values are for another.", "This is the lowest state found from 33 collinear starts. The list's distances and energies, per Ce, are from rougher runs with fewer k-points, on the structure relaxed from parallel spins. With the full k-points, and relaxed only where that promised a gain, the best other state lies 0.2 meV per Ce higher. In the rougher runs, an opposed order at +1.6 meV per Ce has a gap in r²SCAN+rVV10 that is 0.16 eV wider than parallel spins'. The list leaves out further states, from +0.9 up."]}}